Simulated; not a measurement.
{"formula": "Y4Al3Si", "space_group": "Imm2", "property": "plasma frequency and Fermi velocity", "method": {"name": "r²SCAN", "program": "The DFT code and BoltzTraP2 26.3.1", "known_error": "In our tests on 28 metals, its plasma frequencies missed the measured ones by 13% in the median and were mostly too high, most of all in the magnets Fe and FeSn, at 1.7 and 2.6 times the measured."}, "notes": ["BoltzTraP2 interpolated the bands from 720 irreducible k-points. The sums over the Fermi surface are at 300 K, without spin–orbit coupling. The plasma frequency is Drude's, unscreened. All electrons are taken to have one mean free path λ, which isn't calculated. Correlations that make electrons heavier are left out.", "These are the figures of the magnetic order that is given, and can change much with that order."], "caution": "The crystal's structure or ground state is in some doubt; see the notes after the results.", "structure": {"cell": {"a": 3.975, "b": 4.348, "c": 22.386}, "sites": [["Y", "2a", 0, 0, 0], ["Y", "2a", 0, 0, 0.3951], ["Y", "2b", 0, 0.5, 0.1544], ["Y", "2b", 0, 0.5, 0.757], ["Al", "2a", 0, 0, 0.5423], ["Al", "2a", 0, 0, 0.86], ["Al", "2b", 0, 0.5, 0.6124], ["Si", "2b", 0, 0.5, 0.2899]], "relaxed_in": "r²SCAN", "starting_structure": "a calculated one, made by putting other elements into a structure from the Materials Project or the Crystallography Open Database and relaxing it with the learned potential PET-OMat"}, "values": {"plasma_frequency_eV": 2.6, "rms_fermi_velocity_1e5_m_per_s": 3.67, "resistivity_times_mean_free_path_1e-16_ohm_m2": 28.7, "lowest_plasma_frequency_eV": 0.64, "highest_plasma_frequency_eV": 4.09, "resistivity_times_mean_free_path_along_best_axis_1e-16_ohm_m2": 12.3, "resistivity_times_mean_free_path_along_worst_axis_1e-16_ohm_m2": 319}, "ground_state": {"method": "r²SCAN", "program": "dft", "energy_above_hull_meV_per_atom": 5, "magnetic_order": "antiferromagnetic", "kind_of_order_is_decided_in_this_method": false}, "notes_on_the_results": {"notes": ["The plasma frequency is 4.09 eV along a, 1.78 along b and 0.64 along c, with a root mean square of 2.60. On their own k-mesh, these sums have 0.46 states per eV and atom at the Fermi level.", "The resistivity times λ is 12.3 × 10⁻¹⁶ Ω m² along a, 49.8 along b and 319 along c, with a harmonic mean of 28.7.", "The remaining notes are on the crystal's structure and ground state.", "The magnetic order is undecided, since the lowest states are too close to rank with confidence. Only some starts reach its moments, and DFT often gives such a metal moments that the real one lacks, so this one's may not be real."]}, "run_times": {"this_property": ["r²SCAN single point with band energies, 7 runs (16 atoms, 280 k-points, spin-polarised): from 42 s (bands at 55 k-points) to 2.4 min (bands at 720 k-points) on 16 vCPUs (AMD EPYC), summing to 11 min.", "BoltzTraP2, band interpolation and Boltzmann transport, 4 runs (16 atoms, 22 bands): from 6 s (55 irreducible k-points) to 12 s (720 irreducible k-points) on 4 vCPUs (AMD EPYC), summing to 32 s.", "Together these used 2.9 vCPU-hours."]}}